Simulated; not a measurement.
{"formula": "Sc2MgPd3", "space_group": "P-3m1", "property": "Bader charges", "method": {"name": "r²SCAN, with Bader's analysis of the density", "program": "our DFT code", "known_error": "In our tests on over 100 crystals, our DFT code's and VASP's mean charges of an element differed by 0.01 e in the median, and by about 0.3 e at most, in perchlorates, where our DFT code's match a calculation with all the electrons."}, "notes": ["Sites are numbered by element in the order of the structure's list, and are given only where an element's atoms differ by 0.05 e or more.", "A Bader charge is not an oxidation state: in a salt it's usually smaller, and in an alloy it also counts how the atoms share the space.", "Our own script averages the atoms' charges, and gives any maximum of the density on a bond between two like atoms of a non-metal or metalloid to those atoms.", "Electrons between the atoms, as in an electride, count as an atom's unless the density has a maximum there."], "structure": {"cell": {"a": 4.604, "c": 11.247}, "sites": [["Sc", "1a", 0, 0, 0], ["Sc", "1b", 0, 0, 0.5], ["Sc", "2d", "1/3", "2/3", 0.1744], ["Mg", "2d", "1/3", "2/3", 0.6667], ["Pd", "2c", 0, 0, 0.2497], ["Pd", "2d", "1/3", "2/3", 0.4205], ["Pd", "2d", "1/3", "2/3", 0.9206]], "relaxed_in": "r²SCAN", "starting_structure": "a calculated one from the Alexandria database"}, "values": {"mean_charges_e": {"Sc": 1.61, "Mg": 1.56, "Pd": -1.59}, "charges_of_unlike_sites_e": {"Pd1": -1.65, "Pd2": -1.61, "Pd3": -1.53}, "mean_basin_volumes_Å3": {"Sc": 10.6, "Mg": 5.8, "Pd": 25.4}}, "ground_state": {"method": "r²SCAN", "program": "our DFT code", "energy_above_hull_meV_per_atom": 0, "magnetic_order": "none"}, "run_times": {"this_property": ["Our DFT code, r²SCAN single point with Bader charges (12 atoms, 605 k-points): 14 s on 16 vCPUs (Intel Xeon)."]}}